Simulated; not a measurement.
{"formula": "NiV2Se4", "space_group": "C2/m", "property": "electric field gradients and quadrupole couplings", "method": {"name": "r²SCAN", "program": "our DFT code", "known_error": "In our tests on 74 crystals, none a known magnet or with a U, 83 quadrupole couplings lay typically 10% from the measured ones, but small ones can be far off, and in four salts with nearly degenerate d orbitals Fe's Mössbauer splittings were mostly 1.6 to 3 times too large."}, "notes": ["The gradients are for atoms at rest. Vzz is the tensor's principal value of largest size. A coupling is the size of eQVzz/h, for the isotope's tabulated quadrupole moment Q (Stone, IAEA, INDC(NDS)-0833, 2021). A site's number counts its element's sites in the structure's order.", "The gradient at Ni is less sure than the known error says. In our repeats of gradients over 0.3 × 10²¹ V/m² that passed our other checks, our DFT code's and VASP's sizes differed by over a quarter at 17 of 48 sites of Ni and 12 of 44 of Ir, against 4% of all others.", "The remaining notes are on the crystal's structure and ground state.", "r²SCAN can give a metal moments that are too large, or that the real one lacks, and can choose the wrong order."], "caution": "Some of these results are doubtful; see the notes after them.", "values": {"sites": {"Ni": {"Vzz_1e21_V_per_m2": 0.71, "asymmetry": 0.91, "isotope": "61Ni", "quadrupole_coupling_size_MHz": 2.79, "highest_NQR_line_MHz": 1.57}, "V": {"Vzz_1e21_V_per_m2": 2.13, "asymmetry": 0.01, "Vzz_axis": "towards a neighbouring Se", "isotope": "51V", "quadrupole_coupling_size_MHz": 2.68, "highest_NQR_line_MHz": 0.573}, "Se1": {"Vzz_1e21_V_per_m2": 9.51, "asymmetry": 0.11}, "Se2": {"Vzz_1e21_V_per_m2": -9.22, "asymmetry": 0.26}}}, "structure": {"cell": {"a": 13.004, "b": 3.636, "c": 6.202, "beta": 116.37}, "sites": [["Ni", "2a", 0, 0, 0], ["V", "4i", 0.2585, 0, 0.2992], ["Se", "4i", 0.112, 0, 0.4474], ["Se", "4i", 0.3647, 0, 0.0211]], "relaxed_in": "r²SCAN", "starting_structure": "a measured one from the Crystallography Open Database"}, "ground_state": {"method": "r²SCAN", "program": "our DFT code", "energy_above_hull_meV_per_atom": 15, "magnetic_order": "antiferromagnetic"}, "notes_on_the_results": {"notes": ["By Löwdin's projections, V's d orbitals hold 3.76 electrons, and dxy + dx²−y² − (dxz + dyz)/2 − dz² is +0.18, with z along the axis of Vzz. These counts move charge from anions to cations, so they compare only between sites with like neighbours, and to about 0.03 electron. A positive imbalance makes Vzz more positive, but uneven p orbitals, which aren't counted, often outweigh it.", "At Ni, Se1 and Se2, a coarser mesh of k-points may change the gradient by up to a quarter, or by 0.04 × 10²¹ V/m² where it is small.", "The gradients are those of the magnetic state, whose order, uneven filling of the orbitals or slight distortion can give a site a gradient or an asymmetry that the structure's symmetry forbids. Where it makes a site's atoms differ, the largest is given. Vzz runs from +5.40 to +9.51 at Se1 and from −9.22 to −7.14 at Se2. An NQR line leaves out the hyperfine field of that order, which would split it.", "Where the asymmetry is near 1, Vzz's sign and axis say little.", "The remaining notes are on the crystal's structure and ground state.", "Its volume ends 8% larger than in the measured structure from which it began, which is beyond the usual error.", "Learned potentials relaxed some other structures of this formula and put them higher, and DFT didn't calculate them, so one may still be lower.", "In its magnetic order, a distortion shifts atoms by up to 0.02 Å, which is averaged out in the structure that is given.", "The ground state's bands, in r²SCAN, touch or overlap only slightly, and that functional can close a real gap."]}, "run_times": {"this_property": ["Our DFT code, r²SCAN single point with electric field gradients, 2 runs (14 atoms, spin-polarised): 87 s (336 k-points) and 4.3 min (728 k-points) on 16 vCPUs (AMD EPYC).", "Our DFT code, r²SCAN single point (14 atoms, 324 k-points, spin-polarised): 2.3 min on 16 vCPUs (AMD EPYC).", "Together these used 2.2 vCPU-hours."]}}